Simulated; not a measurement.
{"formula": "DyCo2B2", "space_group": "I4/mmm", "property": "plasma frequency and Fermi velocity", "method": {"name": "r²SCAN", "program": "Our DFT code and BoltzTraP2 26.3.1", "known_error": "In our tests on 28 metals, its plasma frequencies missed the measured ones by 13% in the median and were mostly too high, most of all in the magnets Fe and FeSn, at 1.7 and 2.6 times the measured."}, "notes": ["BoltzTraP2 interpolated the bands from 759 irreducible k-points. The sums over the Fermi surface are at 300 K, without spin–orbit coupling. The plasma frequency is Drude's, unscreened. All electrons are taken to have one mean free path λ, which isn't calculated. Correlations that make electrons heavier are left out.", "The remaining notes are on the crystal's structure and ground state.", "Dy is calculated as trivalent, with its 4f electrons held in the core, so their moment and levels are left out. Its PAW file is pslibrary's, regenerated with an added f projector that was set by agreement with VASP."], "caution": "The crystal's structure or ground state is in some doubt; see the notes after the results.", "structure": {"cell": {"a": 3.529, "c": 9.35}, "sites": [["Dy", "2a", 0, 0, 0], ["Co", "4d", 0, 0.5, 0.25], ["B", "4e", 0, 0, 0.3464]], "relaxed_in": "r²SCAN", "starting_structure": "a calculated one from the Materials Project"}, "values": {"plasma_frequency_eV": 4.39, "rms_fermi_velocity_1e5_m_per_s": 5.55, "resistivity_times_mean_free_path_1e-16_ohm_m2": 14.4, "lowest_plasma_frequency_eV": 3.91, "highest_plasma_frequency_eV": 5.21, "resistivity_times_mean_free_path_along_best_axis_1e-16_ohm_m2": 9.88, "resistivity_times_mean_free_path_along_worst_axis_1e-16_ohm_m2": 18.7}, "ground_state": {"method": "r²SCAN", "program": "our DFT code", "energy_above_hull_meV_per_atom": 0, "magnetic_order_without_4f_moments": "none"}, "notes_on_the_results": {"notes": ["The plasma frequency is 3.91 eV in the ab plane and 5.21 along c, with a root mean square of 4.39. On their own k-mesh, these sums have 0.28 states per eV and atom at the Fermi level.", "The resistivity times λ is 18.7 × 10⁻¹⁶ Ω m² in the ab plane and 9.88 along c, with a harmonic mean of 14.4.", "The remaining notes are on the crystal's structure and ground state.", "Learned potentials relaxed some other structures of this formula and put them higher, and DFT didn't calculate them, so one may still be lower."]}, "run_times": {"this_property": ["Our DFT code, r²SCAN single point with band energies, 4 runs (5 atoms, 864 k-points): from 7 s (bands at 117 k-points) to 14 s (bands at 320 k-points) on 4 vCPUs (AMD EPYC), summing to 43 s.", "Our DFT code, r²SCAN single point with band energies (5 atoms, 864 k-points, bands at 759 k-points): 11 s on 16 vCPUs (AMD EPYC).", "BoltzTraP2, band interpolation and Boltzmann transport, 3 runs (5 atoms, 5 bands): from 8 s (117 irreducible k-points) to 11 s (759 irreducible k-points) on 4 vCPUs (AMD EPYC), summing to 28 s.", "Together these used 7.7 vCPU-minutes."]}}